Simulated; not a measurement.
{"formula": "CdCr2(P2O7)2", "space_group": "P-1", "property": "Bader charges", "method": {"name": "r²SCAN+U (U = 1 eV on Cr), with Bader's analysis of the density", "program": "our DFT code", "known_error": "In our tests on over 100 crystals, our DFT code's and VASP's mean charges of an element differed by 0.01 e in the median, and by about 0.3 e at most, in perchlorates, where our DFT code's match a calculation with all the electrons."}, "notes": ["Sites are numbered by element in the order of the structure's list, and are given only where an element's atoms differ by 0.05 e or more.", "A Bader charge is not an oxidation state: in a salt it's usually smaller, and in an alloy it also counts how the atoms share the space.", "Our own script averages the atoms' charges, and gives any maximum of the density on a bond between two like atoms of a non-metal or metalloid to those atoms.", "The remaining notes are on the crystal's structure and ground state.", "In our tests on oxides, the gap in r²SCAN with a U missed measured ones by 0.5 eV on average, and was about as often too wide as too narrow.", "r²SCAN+U can choose the wrong magnetic order, or give one to a crystal that really has none."], "caution": "The crystal's structure or ground state is in some doubt; see the notes after the results.", "values": {"mean_charges_e": {"Cd": 1.46, "Cr": 2.01, "P": 3.9, "O": -1.5}, "charges_of_unlike_sites_e": {"O1": -1.51, "O2": -1.47, "O3": -1.48, "O4": -1.61, "O5": -1.49, "O6": -1.48, "O7": -1.49}, "mean_basin_volumes_Å3": {"Cd": 16.3, "Cr": 7.6, "P": 2.7, "O": 14.3}}, "structure": {"cell": {"a": 4.758, "b": 6.928, "c": 7.724, "alpha": 90.28, "beta": 91.39, "gamma": 107.28}, "sites": [["Cd", "1a", 0, 0, 0], ["Cr", "1b", 0, 0, 0.5], ["Cr", "1e", 0.5, 0.5, 0], ["P", "2i", 0.046, 0.6247, 0.755], ["P", "2i", 0.3854, 0.7796, 0.2915], ["O", "2i", 0.1056, 0.8026, 0.6391], ["O", "2i", 0.1031, 0.3316, 0.0781], ["O", "2i", 0.1827, 0.9167, 0.2825], ["O", "2i", 0.1869, 0.558, 0.3402], ["O", "2i", 0.3208, 0.5663, 0.7925], ["O", "2i", 0.3839, 0.1776, 0.5676], ["O", "2i", 0.5009, 0.7671, 0.1077]], "relaxed_in": "r²SCAN+U (U = 1 eV on Cr)", "starting_structure": "a guess, made by putting other elements into another crystal's structure, and relaxing or resizing it with learned potentials"}, "ground_state": {"method": "r²SCAN+U", "program": "our DFT code", "energy_above_hull_meV_per_atom": 0, "magnetic_order": "ferromagnetic", "kind_of_order_is_decided_in_this_method": false}, "notes_on_the_results": {"notes": ["The remaining notes are on the crystal's structure and ground state.", "The magnetic order is undecided, since the lowest states are too close to rank with confidence.", "The gap depends on the order: in r²SCAN+U and on the same k-points, another state, with opposed spins and no net moment, has a gap that is 0.17 eV wider."]}, "run_times": {"this_property": ["Our DFT code, r²SCAN+U single point with Bader charges (21 atoms, 192 k-points, spin-polarised): 46 s on 16 vCPUs (AMD EPYC)."]}}